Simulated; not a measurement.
{"formula": "YCo2Al10", "space_group": "Cmcm", "property": "surface energy and work function", "of": {"face": "(0 0 1)", "terminations": ["YAl4, with Al at 1.35 Å beneath it as cut", "Al, with Al at 0.41 Å and Co2Al2 at 0.88 Å beneath it as cut"]}, "method": {"name": "r²SCAN on a slab", "program": "dft", "known_error": "In our r²SCAN tests, work functions were 0.2 eV too low on average and up to 0.7 (37 faces of 16 crystals), and five elements' mean surface energies within 21% of measurement; compounds' are untested."}, "notes": ["The slab has no spin, so any moment that Co would take up at the face is left out.", "The surface stress is rough: in our test on one face of a metal, it went from 0.8 to 1.9 N/m with the mesh and the thickness.", "The cut breaks 29.2 Al–Al (2.65 to 2.99 Å), 11.2 Y–Al (3.08 to 3.24 Å), 9.0 Co–Al (2.50 to 2.70 Å) and 4.5 Y–Co (3.37 Å) bonds per nm², for the two new faces together.", "The slab's two sides differ, so its energy and stress are their means, and any pair of numbers is in the order of the terminations.", "The slab is bare and stoichiometric. A learned potential (PET-OMat) chose its cut and starting positions, from which r²SCAN relaxed it, with its middle held. A reconstruction may have been missed, and no other thickness was tried.", "The remaining notes are on the crystal's structure and ground state.", "r²SCAN puts the magnetic metals Cr, Fe and Co too low in energy beside many of their compounds, so one that has been made can seem unstable, most of all where that element is among its competing phases."], "structure": {"cell": {"a": 8.825, "b": 10.083, "c": 8.897}, "sites": [["Y", "4c", 0, 0.1255, 0.25], ["Co", "8d", 0.25, 0.25, 0], ["Al", "8e", 0.2252, 0, 0], ["Al", "8f", 0, 0.1577, 0.5983], ["Al", "8f", 0, 0.3765, 0.052], ["Al", "8g", 0.149, 0.6269, 0.25], ["Al", "8g", 0.2298, 0.3625, 0.25]], "relaxed_in": "r²SCAN", "starting_structure": "a guess, made by putting other elements into another crystal's structure, and relaxing or resizing it with learned potentials", "slab": {"atoms": 52, "thickness_A": 17.8, "surface_cell": {"a": 6.7, "b": 6.7, "gamma": 97.6}}}, "values": {"mean_surface_energy_J_per_m2": 1.13, "work_function_eV": [3.9, 4.32], "mean_tensile_surface_stress_averaged_over_directions_N_per_m": 2.2, "outer_atoms_move_out_from_slab_middle_A": [{"Y": -0.06, "Al": {"least": -0.09, "greatest": 0.14}}, {"Al": -0.14}]}, "ground_state": {"method": "r²SCAN", "program": "dft", "energy_above_hull_meV_per_atom": 2, "magnetic_order": "none"}, "notes_on_the_results": {"notes": ["Another cut of this face gives 1.22 J/m², as the mean of its two sides."]}, "run_times": {"this_property": ["The learned potential PET-OMat, first guess at the structure, which DFT may not use (26 atoms): 11 s on 4 vCPUs (Intel Xeon).", "The learned potential PET-OMat, screening and relaxations of candidate slabs, 4 runs (at most 112 atoms): from 61 s (1 face) to 4.3 min (13 faces) on 16 vCPUs, summing to 11 min.", "r²SCAN relaxation in a fixed cell, 6 runs (cell with vacuum): from 67 s (52 atoms, 36 k-points, 5 steps) to 3.3 min (104 atoms, 18 k-points, 6 steps) on 16 vCPUs, summing to 11 min.", "r²SCAN single point, 11 runs: from 17 s (26 atoms, 648 k-points) to 3.8 min (104 atoms, 45 k-points, cell with vacuum) on 16 vCPUs, summing to 15 min.", "Together these used 9.8 vCPU-hours.", "These runs were for 6 cuts of its faces together."]}}